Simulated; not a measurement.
{"formula": "C12H12O7", "space_group": "P-1", "property": "Bader charges", "method": {"name": "r²SCAN+rVV10, with Bader's analysis of the density", "program": "our DFT code", "known_error": "In our tests on over 100 crystals, our DFT code's and VASP's mean charges of an element differed by 0.01 e in the median, and by about 0.3 e at most, in perchlorates, where our DFT code's match a calculation with all the electrons."}, "notes": ["Sites are numbered by element in the order of the structure's list, and are given only where an element's atoms differ by 0.05 e or more.", "A Bader charge is not an oxidation state: in a salt it's usually smaller, and in an alloy it also counts how the atoms share the space.", "Our own script averages the atoms' charges, and gives any maximum of the density on a bond between two like atoms of a non-metal or metalloid to those atoms.", "The remaining notes are on the crystal's structure and ground state.", "In a crystal of molecules, the gap in r²SCAN+rVV10 was typically 35 to 45% narrower than by G₀W₀ in our tests."], "structure": {"cell": {"a": 4.989, "b": 7.662, "c": 14.872, "alpha": 88.29, "beta": 84.86, "gamma": 73.35}, "sites": [["C", "2i", 0.0206, 0.4157, 0.1577], ["C", "2i", 0.0295, 0.961, 0.2424], ["C", "2i", 0.0692, 0.8486, 0.7732], ["C", "2i", 0.1241, 0.2071, 0.4327], ["C", "2i", 0.1355, 0.1161, 0.6969], ["C", "2i", 0.1459, 0.6532, 0.5377], ["C", "2i", 0.2332, 0.4534, 0.0873], ["C", "2i", 0.292, 0.8365, 0.1994], ["C", "2i", 0.3182, 0.7439, 0.7292], ["C", "2i", 0.3865, 0.0151, 0.6535], ["C", "2i", 0.454, 0.8984, 0.1214], ["C", "2i", 0.4763, 0.8277, 0.6701], ["H", "2i", 0.0352, 0.4831, 0.2205], ["H", "2i", 0.0609, 0.2613, 0.6842], ["H", "2i", 0.0702, 0.0923, 0.4044], ["H", "2i", 0.1917, 0.5274, 0.8631], ["H", "2i", 0.2379, 0.1571, 0.4923], ["H", "2i", 0.3049, 0.6335, 0.006], ["H", "2i", 0.3182, 0.9569, 0.0679], ["H", "2i", 0.3952, 0.5982, 0.7395], ["H", "2i", 0.3739, 0.2162, 0.9042], ["H", "2i", 0.4808, 0.6273, 0.458], ["H", "2i", 0.4641, -0.0076, 0.8583], ["H", "2i", 0.5118, 0.0819, 0.6099], ["O", "2i", 0.0921, 0.2246, 0.1687], ["O", "2i", 0.1488, 0.6153, 0.0504], ["O", "2i", 0.2181, 0.4979, 0.5682], ["O", "2i", 0.2824, 0.2858, 0.369], ["O", "2i", 0.294, 0.7203, 0.4762], ["O", "2i", 0.3728, 0.679, 0.2273], ["O", "2i", 0.4611, 0.3425, 0.068]], "relaxed_in": "r²SCAN+rVV10", "starting_structure": "a measured one from the Crystallography Open Database"}, "values": {"mean_charges_e": {"C": 0.52, "H": 0.18, "O": -1.21}, "charges_of_unlike_sites_e": {"C1": 0.49, "C2": -0.03, "C3": 0.54, "C4": 0.5, "C5": -0.03, "C6": 1.71, "C7": 1.71, "C8": 1.0, "C9": 0.0, "C10": -0.04, "C11": -0.05, "C12": 0.49, "H1": 0.11, "H2": 0.11, "H3": 0.1, "H4": 0.1, "H5": 0.08, "H6": 0.66, "H7": 0.05, "H8": 0.14, "H9": 0.04, "H10": 0.66, "H11": 0.08, "H12": 0.07, "O1": -1.16, "O2": -1.23, "O3": -1.24, "O4": -1.16, "O5": -1.24, "O6": -1.22, "O7": -1.25}, "mean_basin_volumes_Å3": {"C": 8.0, "H": 5.0, "O": 15.6}}, "ground_state": {"method": "r²SCAN+rVV10", "program": "our DFT code", "energy_above_hull_meV_per_atom": 213, "magnetic_order": "none"}, "notes_on_the_results": {"notes": ["The basins leave out 2% of the cell, where the density is under 0.001 electrons per bohr³.", "The remaining notes are on the crystal's structure and ground state.", "Its volume ends 8% smaller than in the measured structure from which it began. The calculation leaves out thermal and zero-point expansion."]}, "run_times": {"this_property": ["Our DFT code, r²SCAN+rVV10 single point with Bader charges (62 atoms, 80 k-points): 44 s on 16 vCPUs (Intel Xeon)."]}}